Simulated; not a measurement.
{"material": "amorphous Al₂Ti₂O₇ on monolayer WS₂", "family": "amorphous insulators on monolayer channels", "design": {"channel": "WS2", "host": "Ti", "guest": "Al", "share": 0.5, "nitrogen": 0}, "what": "one cell of amorphous Al₂Ti₂O₇", "formula": "Al20Ti20O70", "method": "Quenched from the melt with the learned potential PET-MAD, which also gave the vibrations, and relaxed with its cell in r²SCAN (our DFT code). The gap with vibrations is from one snapshot, so its difference from the gap at rest is noisy. A gap is at Γ. It passes over one filled level for every 20 anions, and up to as many empty ones that are spread over fewer than ten atoms. The optical permittivity is from r²SCAN in VASP.", "check_against_measurements": {"summary": "This method failed its check, against 20 barriers for holes by photoemission on MoS₂ and WS₂ of one or more layers. A change of insulator was 1.31 eV off (root mean square), where 0.5 was allowed and predicting no change gives 1.28. The values were 1.0 eV off, and the worst, one each of TiO₂ and ZnO, 2.5 eV. Three changes of channel on silica were 0.95 eV off, against 0.57. Six conduction edges by internal photoemission were from 0.4 eV too low to 1.4 eV too high. These figures are from before hydrogen was tethered to the anions in the melt. The channel's gap, which the barrier for electrons subtracts, is unchecked, as are the density, the permittivity and the bonds.", "properties": {}}, "caveats": ["By our own rule, a cell is partly crystallised if its cations' strongest Bragg peak is over half a perfect crystal's. Glassy ones have 0.15 to 0.4 of it, and some lie between.", "The hybrid's gaps of these glasses can miss those of real films by about 2 eV either way. Silica's is 9.9 eV against a measured 8.9 (Afanas'ev and Stesmans, 2000)."], "quench_ps": 14.1, "partly_crystallised": false, "density_g_cm3": 3.017, "optical_permittivity_zz": 3.559, "gap_ev": {"r2scan": 3.486, "hse06": 4.776, "dielectric_dependent_pbe0": 5.859, "dielectric_dependent_pbe0_with_vibrations": 5.558}, "cations": {"Al": {"anions_around": 4.35, "median_bond_angstrom": 1.788}, "Ti": {"anions_around": 5.3, "median_bond_angstrom": 1.928}}, "largest_force_left_ev_angstrom": 0.049, "structure_from_learned_potential": {"lattice_angstrom": [[11.378, 0.0, 0.0], [0.0, 11.378, 0.0], [0.0, 0.0, 11.378]], "sites_fractional": [["O", 0.6666, 0.4795, 0.2765], ["O", 0.1883, 0.2849, 0.9279], ["O", 0.2504, 0.227, 0.498], ["O", 0.1382, 0.9644, 0.2094], ["O", 0.1094, 0.7554, 0.9489], ["Al", 0.8725, 0.0219, 0.9], ["O", 0.7512, 0.7731, 0.6687], ["O", 0.9944, 0.7506, 0.1643], ["O", 0.3523, 0.951, 0.6171], ["Ti", 0.9959, 0.9286, 0.182], ["O", 0.3468, 0.7701, 0.0503], ["Al", 0.3144, 0.5114, 0.1336], ["O", 0.0108, 0.2118, 0.0846], ["O", 0.9281, 0.5373, 0.1498], ["Al", 0.6899, 0.9843, 0.0431], ["O", 0.7645, 0.8629, 0.1351], ["Al", 0.387, 0.8914, 0.7589], ["Ti", 0.3126, 0.6171, 0.3973], ["Al", 0.2576, 0.0766, 0.5707], ["Ti", 0.177, 0.3325, 0.3696], ["Al", 0.7913, 0.6308, 0.6375], ["O", 0.2669, 0.1733, 0.7116], ["O", 0.2451, 0.1121, 0.0549], ["Al", 0.059, 0.8942, 0.9055], ["O", 0.1116, 0.0433, 0.6058], ["O", 0.527, 0.8075, 0.5241], ["O", 0.9266, 0.5801, 0.5759], ["O", 0.9656, 0.8721, 0.3453], ["O", 0.1851, 0.5763, 0.0663], ["O", 0.4616, 0.16, 0.0187], ["O", 0.8546, 0.3452, 0.8694], ["Al", 0.8706, 0.9828, 0.3908], ["O", 0.0696, 0.3749, 0.2568], ["O", 0.3049, 0.3549, 0.1318], ["O", 0.8629, 0.3317, 0.6107], ["O", 0.9039, 0.1153, 0.7764], ["Ti", 0.3196, 0.6014, 0.7035], ["Ti", 0.1995, 0.3074, 0.6306], ["Ti", 0.9847, 0.9694, 0.6473], ["O", 0.6939, 0.4698, 0.9859], ["Ti", 0.5956, 0.4988, 0.1061], ["O", 0.4508, 0.528, 0.0616], ["O", 0.4147, 0.1624, 0.2559], ["O", 0.0848, 0.3757, 0.506], ["O", 0.3284, 0.6314, 0.2319], ["Ti", 0.2642, 0.6992, 0.944], ["O", 0.6402, 0.2174, 0.3634], ["Al", 0.9393, 0.4301, 0.5232], ["Ti", 0.8081, 0.6987, 0.1262], ["O", 0.9479, 0.9047, 0.8012], ["O", 0.2814, 0.5477, 0.8671], ["O", 0.6272, 0.0301, 0.2035], ["O", 0.6662, 0.649, 0.1224], ["Ti", 0.1632, 0.2463, 0.0907], ["Al", 0.9739, 0.7217, 0.3205], ["O", 0.2519, 0.6519, 0.5596], ["Ti", 0.9134, 0.2721, 0.7467], ["Ti", 0.8244, 0.5023, 0.9011], ["Al", 0.543, 0.6547, 0.542], ["O", 0.133, 0.0232, 0.861], ["O", 0.8218, 0.6797, 0.3068], ["O", 0.8696, 0.4542, 0.3855], ["Ti", 0.0779, 0.6677, 0.5706], ["Ti", 0.1391, 0.466, 0.8228], ["O", 0.304, 0.758, 0.791], ["Ti", 0.2404, 0.1308, 0.874], ["O", 0.5474, 0.9323, 0.019], ["O", 0.7389, 0.9411, 0.8964], ["O", 0.6905, 0.5996, 0.5159], ["Ti", 0.6736, 0.8823, 0.7564], ["Al", 0.674, 0.3238, 0.2652], ["O", 0.1121, 0.5808, 0.7195], ["O", 0.0347, 0.8108, 0.6014], ["Al", 0.3779, 0.7852, 0.2127], ["O", 0.8197, 0.3011, 0.2048], ["O", 0.6569, 0.9941, 0.6467], ["O", 0.2853, 0.0138, 0.4213], ["Al", 0.6249, 0.9303, 0.5143], ["Al", 0.9243, 0.4132, 0.2427], ["Ti", 0.4159, 0.0092, 0.0287], ["Al", 0.3954, 0.8973, 0.4681], ["Al", 0.8752, 0.1694, 0.141], ["Al", 0.5463, 0.1105, 0.3175], ["O", 0.7946, 0.1011, 0.0279], ["O", 0.7761, 0.5495, 0.765], ["O", 0.2717, 0.4548, 0.3664], ["O", 0.0143, 0.5051, 0.9212], ["Al", 0.7508, 0.5595, 0.3761], ["O", 0.528, 0.8389, 0.781], ["O", 0.8969, 0.058, 0.2526], ["Ti", 0.0299, 0.6171, 0.0454], ["O", 0.7306, 0.9107, 0.4004], ["O", 0.8679, 0.6628, 0.9796], ["O", 0.5645, 0.3345, 0.1536], ["O", 0.457, 0.5873, 0.4354], ["Al", 0.4314, 0.2592, 0.1329], ["O", 0.8873, 0.019, 0.5354], ["O", 0.3573, 0.9983, 0.871], ["O", 0.5315, 0.7886, 0.2502], ["O", 0.971, 0.956, 0.0186], ["Ti", 0.6506, 0.8806, 0.2573], ["O", 0.188, 0.1941, 0.2654], ["O", 0.4687, 0.6085, 0.6708], ["Ti", 0.27, 0.0553, 0.2681], ["O", 0.3662, 0.947, 0.1837], ["O", 0.5177, 0.9964, 0.419], ["O", 0.0709, 0.3325, 0.7374], ["O", 0.077, 0.6509, 0.4066], ["O", 0.3321, 0.7908, 0.3716], ["O", 0.2785, 0.4301, 0.6818]]}, "structure_after_r2scan": {"lattice_angstrom": [[11.426, 0.157, 0.051], [0.157, 11.175, 0.249], [0.051, 0.249, 11.289]], "sites_fractional": [["O", 0.6611, 0.4792, 0.2762], ["O", 0.1878, 0.2907, 0.9142], ["O", 0.2508, 0.231, 0.4916], ["O", 0.1483, 0.9582, 0.2142], ["O", 0.1136, 0.746, 0.9483], ["Al", 0.8707, 0.0238, 0.9007], ["O", 0.7392, 0.7938, 0.63], ["O", 0.0006, 0.745, 0.1688], ["O", 0.3548, 0.9463, 0.6216], ["Ti", 0.0068, 0.9239, 0.1853], ["O", 0.3457, 0.785, 0.0476], ["Al", 0.3059, 0.5042, 0.1677], ["O", 0.0134, 0.2193, 0.0797], ["O", 0.9171, 0.5355, 0.1446], ["Al", 0.6891, 0.9924, 0.0481], ["O", 0.7627, 0.868, 0.1422], ["Al", 0.3935, 0.8827, 0.7637], ["Ti", 0.2954, 0.6305, 0.3989], ["Al", 0.2586, 0.0761, 0.5707], ["Ti", 0.1782, 0.3319, 0.3596], ["Al", 0.7865, 0.6442, 0.6216], ["O", 0.2646, 0.1701, 0.7062], ["O", 0.2424, 0.1077, 0.0415], ["Al", 0.0543, 0.885, 0.9023], ["O", 0.109, 0.0527, 0.5954], ["O", 0.5233, 0.7913, 0.5303], ["O", 0.9231, 0.5936, 0.5607], ["O", 0.9713, 0.8639, 0.3495], ["O", 0.1847, 0.5695, 0.0783], ["O", 0.4666, 0.1557, 0.0202], ["O", 0.8522, 0.3599, 0.87], ["Al", 0.8723, 0.9763, 0.39], ["O", 0.0628, 0.3746, 0.2574], ["O", 0.3052, 0.349, 0.1183], ["O", 0.8612, 0.3455, 0.6108], ["O", 0.9076, 0.1207, 0.7754], ["Ti", 0.3185, 0.5956, 0.7105], ["Ti", 0.1951, 0.3117, 0.6248], ["Ti", 0.9843, 0.9792, 0.6482], ["O", 0.6817, 0.4862, 0.9762], ["Ti", 0.5899, 0.5082, 0.1065], ["O", 0.4392, 0.5399, 0.084], ["O", 0.4153, 0.1649, 0.26], ["O", 0.0891, 0.3863, 0.499], ["O", 0.3124, 0.65, 0.2341], ["Ti", 0.2715, 0.6898, 0.9572], ["O", 0.6363, 0.217, 0.3702], ["Al", 0.9423, 0.4395, 0.5185], ["Ti", 0.8104, 0.7024, 0.128], ["O", 0.9387, 0.903, 0.8034], ["O", 0.2783, 0.5358, 0.8721], ["O", 0.6282, 0.0394, 0.2031], ["O", 0.6699, 0.6531, 0.1218], ["Ti", 0.167, 0.2468, 0.0794], ["Al", 0.979, 0.7111, 0.3267], ["O", 0.2531, 0.6644, 0.569], ["Ti", 0.9105, 0.2831, 0.7487], ["Ti", 0.8192, 0.5191, 0.9026], ["Al", 0.5303, 0.6341, 0.5408], ["O", 0.1378, 0.0052, 0.846], ["O", 0.8265, 0.6755, 0.309], ["O", 0.8659, 0.4488, 0.3834], ["Ti", 0.0816, 0.6713, 0.5818], ["Ti", 0.1417, 0.4521, 0.8347], ["O", 0.3111, 0.7504, 0.8011], ["Ti", 0.2383, 0.1172, 0.8654], ["O", 0.5535, 0.9249, 0.0278], ["O", 0.733, 0.9544, 0.896], ["O", 0.6829, 0.5927, 0.5129], ["Ti", 0.674, 0.8868, 0.7593], ["Al", 0.6715, 0.3216, 0.2647], ["O", 0.1076, 0.5792, 0.7214], ["O", 0.0374, 0.8181, 0.6094], ["Al", 0.3813, 0.79, 0.2136], ["O", 0.8168, 0.298, 0.2037], ["O", 0.6374, 0.9944, 0.6467], ["O", 0.2943, 0.0157, 0.4255], ["Al", 0.6412, 0.8968, 0.5267], ["Al", 0.9173, 0.4087, 0.2407], ["Ti", 0.4214, 0.0042, 0.0269], ["Al", 0.4038, 0.8932, 0.4748], ["Al", 0.8796, 0.1703, 0.1361], ["Al", 0.5473, 0.1098, 0.324], ["O", 0.7975, 0.1062, 0.0259], ["O", 0.7807, 0.5827, 0.7645], ["O", 0.2729, 0.4549, 0.3251], ["O", 0.0185, 0.5009, 0.9282], ["Al", 0.7461, 0.5561, 0.3733], ["O", 0.5358, 0.8303, 0.7924], ["O", 0.9047, 0.0547, 0.2499], ["Ti", 0.032, 0.6133, 0.0472], ["O", 0.7379, 0.8987, 0.4002], ["O", 0.8716, 0.6743, 0.9778], ["O", 0.5658, 0.3363, 0.1493], ["O", 0.4359, 0.5751, 0.4404], ["Al", 0.4361, 0.2586, 0.1292], ["O", 0.8841, 0.0204, 0.5331], ["O", 0.3643, 0.9989, 0.866], ["O", 0.5335, 0.7808, 0.2552], ["O", 0.9763, 0.9551, 0.0186], ["Ti", 0.6438, 0.8836, 0.2644], ["O", 0.1871, 0.1933, 0.2579], ["O", 0.468, 0.5903, 0.6789], ["Ti", 0.2747, 0.055, 0.2711], ["O", 0.3747, 0.952, 0.186], ["O", 0.5304, 0.9785, 0.4148], ["O", 0.0668, 0.3346, 0.7317], ["O", 0.0957, 0.6472, 0.4099], ["O", 0.3342, 0.796, 0.3768], ["O", 0.277, 0.4271, 0.6791]]}, "run_times": ["r²SCAN and HSE06 on the channel in our DFT code, 2 runs (3 to 12 atoms): 22 to 28 s each on 16 vCPUs (AMD EPYC, Intel Xeon).", "melt, quench and vibrations of the glass with PET-MAD, 6 runs (110 atoms): 818 to 1,363 s each on 4 vCPUs (Intel Xeon).", "r²SCAN relaxation of the glass in our DFT code, 6 runs (110 atoms): 114 to 442 s each on 16 vCPUs (AMD EPYC, Intel Xeon).", "levels of the glass in our DFT code, once with HSE06 and twice with dielectric-dependent PBE0, 6 runs (110 atoms): 258 to 387 s each on 16 vCPUs (AMD EPYC, Intel Xeon).", "melt and quench of the film with PET-MAD, 16 runs (133 atoms): 1,042 to 1,941 s each on 4 vCPUs (Intel Xeon).", "relaxation of the sheet on the film with PET-MAD and D3, 16 runs (169 atoms): 486 to 918 s each on 4 vCPUs (AMD EPYC).", "r²SCAN+rVV10 relaxation of the stack in our DFT code, 16 runs (169 atoms): 56 to 456 s each on 16 vCPUs (AMD EPYC, Intel Xeon)."]}